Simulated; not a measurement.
{"material": "monolayer MoSSe (Se side down) on Rh(111)", "family": "contacts to monolayer semiconductors", "design": {"channel": "Se-down-MoSSe", "contact": "Rh", "face": null}, "system": "monolayer MoSSe (Se side down) on Rh(111)", "channel": "MoSSe (Se side down)", "contact": "Rh", "contact_structure": "fcc", "contact_face": "(111)", "method": "One unstrained sheet on a slab of the contact, relaxed in r²SCAN+rVV10 by our DFT code, with 0.1 eV of Gaussian smearing, from a structure that the learned potential PET-MAD had chosen and relaxed. The free sheet's HSE06 band edges, with spin–orbit shifts from r²SCAN in VASP, are placed by the electrostatic potential at the sheet's innermost atoms. The values are the cells' weighted mean.", "check_against_measurements": {"summary": "Against published spectra of 18 monolayers on clean conductors (such as those of Bruix et al.), hole barriers were 0.20 eV off (root mean square, and 0.64 at worst), and the change from one channel to another 0.13 eV off, while three monolayer transistors' electron barriers (Xing et al. and Liu et al.) were 0.16 to 0.63 eV under the calculated ones. The change from one contact to another is much less sure: in those spectra it was 0.23 eV off, no better than predicting no change (0.20), and in devices, mostly of thicker flakes that were calculated as one sheet, it was 0.34 eV off against 0.42, a gain that rests on one laboratory's series, with only 5 of 14 large calculated changes measured at half their size or more. One more measured contact gave no result, as its relaxation didn't settle. A later comparison, with one spectrum each of MoSSe, WSSe, PtTe₂, phosphorene, arsenene and PbI₂ (such as that of Sakano et al.), was worse: their hole barriers were 0.38 eV off (0.73 for phosphorene), and a change of channel 0.41 eV, against 0.73 for predicting none. Beyond those, only the dichalcogenides of Mo and W, PtSe₂, InSe and GaSe were compared. The other properties, the metallic compounds and most of the other contacts weren't.", "properties": {"electron barrier": {"bar": "missed, with an error of 0.23 eV in a change of contact in spectra, against 0.20 for predicting no change, though it met the bar in devices and, over all the spectra, for a change of channel", "least_change_taken_as_resolved": "0.45 eV"}, "hole barrier": {"bar": "missed, with an error of 0.23 eV in a change of contact in spectra, against 0.20 for predicting no change, though it met the bar in devices and, over all the spectra, for a change of channel", "least_change_taken_as_resolved": "0.45 eV"}}, "failed": {"a barrier's change between two contacts, against spectra": "an error in a change of 0.23 eV, against a bar of 0.40 and 0.20 for predicting no change, though it beat that against devices"}}, "limits": "This is an ideal, clean and static contact to an undoped sheet, unlike a metal that is evaporated straight onto one. The free sheet's edges are moved rigidly, which leaves out the contact's screening of the gap and the mixing of their states. Barriers read from transistors can be far lower. Only pure Fe, Co and Ni have spin, and no charge density wave is looked for, though a contact's free top layer can relax into one. The sheet can shift one thin slab's work function by up to about 0.3 eV.", "notes": ["its edges are moved with the potential at its middle, so once carriers enter a band that lies on one side, the barriers can be off by about 0.3 eV"], "caution": "Some of these results are doubtful; see the notes after them.", "definitions": "The electron barrier is the sheet's conduction edge less the Fermi level, and the hole barrier the Fermi level less its valence edge. The spacing is between the two facing planes of atoms. The work of separation parts the two without letting either relax.", "free_sheet": {"structure": "Janus 2H", "lattice_A": [3.237, 3.237], "ionisation_energy_eV": 5.588, "electron_affinity_eV": 3.641}, "values": {"electron_barrier_eV": 1.038, "hole_barrier_eV": 0.909, "work_function_of_slab_underside_eV": 5.231, "vacuum_level_change_on_adding_sheet_eV": 0.117, "rigid_work_of_separation_J_per_m2": 1.394, "spacing_between_outer_planes_A": 2.369}, "cells": [{"contact_thickness": "4 planes", "contact_strains": [0.0056, 0.0056], "area_A2": 81.65, "weight": 0.5, "values": {"electron_barrier_eV": 1.052, "hole_barrier_eV": 0.895, "work_function_of_slab_underside_eV": 5.211, "vacuum_level_change_on_adding_sheet_eV": 0.155, "rigid_work_of_separation_J_per_m2": 1.409, "spacing_between_outer_planes_A": 2.36}, "largest_force_eV_per_A": 0.007, "structure_from_learned_potential": {"cell_A": [[9.71, 0.0, 0.0], [-4.855, 8.409, 0.0], [0.0, 0.0, 26.139]], "symbols": ["Mo", "S", "Se", "Mo", "S", "Se", "Mo", "S", "Se", "Mo", "S", "Se", "Mo", "S", "Se", "Mo", "S", "Se", "Mo", "S", "Se", "Mo", "S", "Se", "Mo", "S", "Se", "Rh", "Rh", "Rh", "Rh", "Rh", "Rh", "Rh", "Rh", "Rh", "Rh", "Rh", "Rh", "Rh", "Rh", "Rh", "Rh", "Rh", "Rh", "Rh", "Rh", "Rh", "Rh", "Rh", "Rh", "Rh", "Rh", "Rh", "Rh", "Rh", "Rh", "Rh", "Rh", "Rh", "Rh", "Rh", "Rh", "Rh", "Rh", "Rh", "Rh", "Rh", "Rh", "Rh", "Rh", "Rh", "Rh", "Rh", "Rh", "Rh", "Rh", "Rh", "Rh"], "positions_A": [[4.794, 3.288, 17.573], [4.796, 5.155, 19.101], [4.768, 5.166, 15.862], [3.158, 6.09, 17.596], [3.163, 7.968, 19.102], [3.115, 7.936, 15.87], [1.527, 8.876, 17.574], [1.546, 10.744, 19.092], [1.551, 10.741, 15.819], [8.031, 3.252, 17.577], [7.999, 5.124, 19.106], [8.051, 5.098, 15.883], [6.403, 6.073, 17.55], [6.401, 7.942, 19.071], [6.406, 7.944, 15.796], [4.786, 8.875, 17.55], [4.793, 10.724, 19.105], [4.823, 10.754, 15.876], [11.276, 3.274, 17.6], [11.259, 5.143, 19.139], [11.255, 5.144, 15.934], [9.629, 6.06, 17.601], [9.618, 7.948, 19.106], [9.62, 7.911, 15.873], [8.019, 8.878, 17.553], [8.046, 10.738, 19.104], [8.039, 10.795, 15.874], [0.008, -0.015, 13.45], [2.594, 0.647, 13.454], [0.714, 2.578, 13.495], [-1.13, 4.558, 13.498], [-2.978, 6.489, 13.45], [5.23, 1.297, 13.463], [3.345, 3.21, 13.495], [1.497, 5.174, 13.516], [-0.364, 7.148, 13.494], [7.837, 1.942, 13.466], [5.977, 3.882, 13.465], [4.136, 5.8, 13.489], [2.272, 7.757, 13.493], [3.735, 7.331, 11.308], [-3.361, 7.978, 11.308], [-0.374, 1.509, 11.308], [7.469, 3.45, 11.308], [5.602, 5.39, 11.308], [4.108, 0.216, 11.308], [2.241, 2.156, 11.308], [0.374, 4.097, 11.308], [-1.494, 6.037, 11.308], [6.722, 0.862, 11.308], [4.855, 2.803, 11.308], [2.988, 4.744, 11.308], [1.12, 6.684, 11.308], [2.614, 6.253, 9.145], [5.228, 6.9, 9.145], [8.216, 0.431, 9.145], [6.349, 2.372, 9.145], [4.482, 4.312, 9.145], [-1.867, 7.547, 9.145], [1.12, 1.078, 9.145], [-0.747, 3.019, 9.145], [-2.614, 4.959, 9.145], [0.747, 8.194, 9.145], [3.735, 1.725, 9.145], [1.867, 3.666, 9.145], [0.0, 5.606, 9.145], [1.494, 5.175, 7.0], [4.108, 5.822, 7.0], [2.241, 7.762, 7.0], [5.228, 1.294, 7.0], [3.361, 3.234, 7.0], [-2.988, 6.468, 7.0], [4.855, 8.409, 7.0], [7.843, 1.941, 7.0], [5.975, 3.881, 7.0], [-0.374, 7.115, 7.0], [2.614, 0.647, 7.0], [0.747, 2.587, 7.0], [-1.12, 4.528, 7.0]]}, "structure_after_dft": {"cell_A": [[9.71, 0.0, 0.0], [-4.855, 8.409, 0.0], [0.0, 0.0, 26.139]], "symbols": ["Mo", "S", "Se", "Mo", "S", "Se", "Mo", "S", "Se", "Mo", "S", "Se", "Mo", "S", "Se", "Mo", "S", "Se", "Mo", "S", "Se", "Mo", "S", "Se", "Mo", "S", "Se", "Rh", "Rh", "Rh", "Rh", "Rh", "Rh", "Rh", "Rh", "Rh", "Rh", "Rh", "Rh", "Rh", "Rh", "Rh", "Rh", "Rh", "Rh", "Rh", "Rh", "Rh", "Rh", "Rh", "Rh", "Rh", "Rh", "Rh", "Rh", "Rh", "Rh", "Rh", "Rh", "Rh", "Rh", "Rh", "Rh", "Rh", "Rh", "Rh", "Rh", "Rh", "Rh", "Rh", "Rh", "Rh", "Rh", "Rh", "Rh", "Rh", "Rh", "Rh", "Rh"], "positions_A": [[4.801, 3.284, 17.553], [4.805, 5.152, 19.072], [4.761, 5.171, 15.842], [3.159, 6.089, 17.589], [3.166, 7.972, 19.072], [3.11, 7.932, 15.848], [1.53, 8.88, 17.554], [1.548, 10.743, 19.069], [1.554, 10.739, 15.765], [8.03, 3.247, 17.56], [7.996, 5.119, 19.08], [8.064, 5.09, 15.866], [6.406, 6.075, 17.529], [6.404, 7.94, 19.042], [6.41, 7.941, 15.757], [4.792, 8.872, 17.527], [4.792, 10.718, 19.078], [4.837, 10.757, 15.862], [11.28, 3.274, 17.596], [11.264, 5.142, 19.123], [11.255, 5.143, 15.924], [9.633, 6.057, 17.599], [9.62, 7.954, 19.079], [9.619, 7.896, 15.857], [8.018, 8.876, 17.532], [8.054, 10.734, 19.077], [8.04, 10.802, 15.853], [0.008, -0.018, 13.449], [2.589, 0.645, 13.455], [0.697, 2.578, 13.497], [-1.135, 4.571, 13.499], [-2.979, 6.494, 13.451], [5.237, 1.302, 13.467], [3.336, 3.2, 13.494], [1.497, 5.171, 13.527], [-0.354, 7.16, 13.496], [7.826, 1.943, 13.47], [5.978, 3.875, 13.47], [4.139, 5.786, 13.489], [2.284, 7.751, 13.491], [3.735, 7.331, 11.305], [-3.361, 7.978, 11.305], [-0.374, 1.509, 11.305], [7.469, 3.45, 11.305], [5.602, 5.39, 11.305], [4.108, 0.216, 11.305], [2.241, 2.156, 11.305], [0.374, 4.097, 11.305], [-1.494, 6.037, 11.305], [6.722, 0.862, 11.305], [4.855, 2.803, 11.305], [2.988, 4.744, 11.305], [1.12, 6.684, 11.305], [2.614, 6.253, 9.163], [5.228, 6.9, 9.163], [8.216, 0.431, 9.163], [6.349, 2.372, 9.163], [4.482, 4.312, 9.163], [-1.867, 7.547, 9.163], [1.12, 1.078, 9.163], [-0.747, 3.019, 9.163], [-2.614, 4.959, 9.163], [0.747, 8.194, 9.163], [3.735, 1.725, 9.163], [1.867, 3.666, 9.163], [0.0, 5.606, 9.163], [1.494, 5.175, 7.018], [4.108, 5.822, 7.018], [2.241, 7.762, 7.018], [5.228, 1.294, 7.018], [3.361, 3.234, 7.018], [-2.988, 6.468, 7.018], [4.855, 8.409, 7.018], [7.843, 1.941, 7.018], [5.975, 3.881, 7.018], [-0.374, 7.115, 7.018], [2.614, 0.647, 7.018], [0.747, 2.587, 7.018], [-1.12, 4.528, 7.018]]}}, {"contact_thickness": "5 planes", "contact_strains": [0.0056, 0.0056], "area_A2": 81.65, "weight": 0.5, "values": {"electron_barrier_eV": 1.024, "hole_barrier_eV": 0.923, "work_function_of_slab_underside_eV": 5.251, "vacuum_level_change_on_adding_sheet_eV": 0.079, "rigid_work_of_separation_J_per_m2": 1.38, "spacing_between_outer_planes_A": 2.378}, "largest_force_eV_per_A": 0.01, "structure_from_learned_potential": {"cell_A": [[9.71, 0.0, 0.0], [-4.855, 8.409, 0.0], [0.0, 0.0, 28.334]], "symbols": ["Mo", "S", "Se", "Mo", "S", "Se", "Mo", "S", "Se", "Mo", "S", "Se", "Mo", "S", "Se", "Mo", "S", "Se", "Mo", "S", "Se", "Mo", "S", "Se", "Mo", "S", "Se", "Rh", "Rh", "Rh", "Rh", "Rh", "Rh", "Rh", "Rh", "Rh", "Rh", "Rh", "Rh", "Rh", "Rh", "Rh", "Rh", "Rh", "Rh", "Rh", "Rh", "Rh", "Rh", "Rh", "Rh", "Rh", "Rh", "Rh", "Rh", "Rh", "Rh", "Rh", "Rh", "Rh", "Rh", "Rh", "Rh", "Rh", "Rh", "Rh", "Rh", "Rh", "Rh", "Rh", "Rh", "Rh", "Rh", "Rh", "Rh", "Rh", "Rh", "Rh", "Rh", "Rh", "Rh", "Rh", "Rh", "Rh", "Rh", "Rh", "Rh", "Rh", "Rh", "Rh", "Rh", "Rh"], "positions_A": [[4.795, 3.289, 19.766], [4.797, 5.156, 21.295], [4.767, 5.167, 18.056], [3.157, 6.09, 19.79], [3.163, 7.968, 21.295], [3.114, 7.936, 18.064], [1.526, 8.875, 19.768], [1.546, 10.744, 21.286], [1.551, 10.741, 18.012], [8.032, 3.251, 19.771], [7.998, 5.123, 21.3], [8.052, 5.096, 18.076], [6.403, 6.073, 19.744], [6.401, 7.941, 21.264], [6.406, 7.943, 17.988], [4.786, 8.875, 19.742], [4.793, 10.723, 21.299], [4.824, 10.754, 18.07], [11.277, 3.275, 19.795], [11.26, 5.142, 21.334], [11.255, 5.143, 18.129], [9.629, 6.059, 19.796], [9.617, 7.948, 21.299], [9.62, 7.909, 18.066], [8.019, 8.877, 19.746], [8.047, 10.737, 21.297], [8.04, 10.796, 18.068], [0.008, -0.015, 15.642], [2.593, 0.647, 15.646], [0.714, 2.578, 15.69], [-1.13, 4.558, 15.693], [-2.979, 6.49, 15.643], [5.229, 1.297, 15.655], [3.344, 3.21, 15.69], [1.497, 5.173, 15.712], [-0.365, 7.148, 15.689], [7.837, 1.942, 15.658], [5.977, 3.882, 15.657], [4.136, 5.8, 15.684], [2.272, 7.757, 15.688], [3.735, 7.331, 13.512], [-3.361, 7.978, 13.512], [-0.374, 1.509, 13.512], [7.469, 3.45, 13.512], [5.602, 5.39, 13.512], [4.108, 0.216, 13.512], [2.241, 2.156, 13.512], [0.374, 4.097, 13.512], [-1.494, 6.037, 13.512], [6.722, 0.862, 13.512], [4.855, 2.803, 13.512], [2.988, 4.744, 13.512], [1.12, 6.684, 13.512], [2.614, 6.253, 11.318], [5.228, 6.9, 11.318], [8.216, 0.431, 11.318], [6.349, 2.372, 11.318], [4.482, 4.312, 11.318], [-1.867, 7.547, 11.318], [1.12, 1.078, 11.318], [-0.747, 3.019, 11.318], [-2.614, 4.959, 11.318], [0.747, 8.194, 11.318], [3.735, 1.725, 11.318], [1.867, 3.666, 11.318], [0.0, 5.606, 11.318], [1.494, 5.175, 9.14], [4.108, 5.822, 9.14], [2.241, 7.762, 9.14], [5.228, 1.294, 9.14], [3.361, 3.234, 9.14], [-2.988, 6.468, 9.14], [4.855, 8.409, 9.14], [7.843, 1.941, 9.14], [5.975, 3.881, 9.14], [-0.374, 7.115, 9.14], [2.614, 0.647, 9.14], [0.747, 2.587, 9.14], [-1.12, 4.528, 9.14], [0.374, 4.097, 7.0], [2.988, 4.744, 7.0], [1.12, 6.684, 7.0], [4.108, 0.216, 7.0], [2.241, 2.156, 7.0], [5.602, 5.39, 7.0], [3.735, 7.331, 7.0], [6.722, 0.862, 7.0], [4.855, 2.803, 7.0], [-1.494, 6.037, 7.0], [-3.361, 7.978, 7.0], [-0.374, 1.509, 7.0], [7.469, 3.45, 7.0]]}, "structure_after_dft": {"cell_A": [[9.71, 0.0, 0.0], [-4.855, 8.409, 0.0], [0.0, 0.0, 28.334]], "symbols": ["Mo", "S", "Se", "Mo", "S", "Se", "Mo", "S", "Se", "Mo", "S", "Se", "Mo", "S", "Se", "Mo", "S", "Se", "Mo", "S", "Se", "Mo", "S", "Se", "Mo", "S", "Se", "Rh", "Rh", "Rh", "Rh", "Rh", "Rh", "Rh", "Rh", "Rh", "Rh", "Rh", "Rh", "Rh", "Rh", "Rh", "Rh", "Rh", "Rh", "Rh", "Rh", "Rh", "Rh", "Rh", "Rh", "Rh", "Rh", "Rh", "Rh", "Rh", "Rh", "Rh", "Rh", "Rh", "Rh", "Rh", "Rh", "Rh", "Rh", "Rh", "Rh", "Rh", "Rh", "Rh", "Rh", "Rh", "Rh", "Rh", "Rh", "Rh", "Rh", "Rh", "Rh", "Rh", "Rh", "Rh", "Rh", "Rh", "Rh", "Rh", "Rh", "Rh", "Rh", "Rh", "Rh", "Rh"], "positions_A": [[4.799, 3.286, 19.758], [4.801, 5.153, 21.276], [4.758, 5.172, 18.046], [3.157, 6.089, 19.788], [3.163, 7.971, 21.274], [3.106, 7.935, 18.052], [1.526, 8.88, 19.759], [1.546, 10.743, 21.273], [1.551, 10.739, 17.978], [8.029, 3.246, 19.763], [7.995, 5.118, 21.28], [8.058, 5.088, 18.068], [6.402, 6.075, 19.733], [6.401, 7.94, 21.246], [6.407, 7.941, 17.966], [4.79, 8.872, 19.731], [4.791, 10.718, 21.281], [4.836, 10.756, 18.063], [11.278, 3.273, 19.795], [11.261, 5.142, 21.32], [11.253, 5.143, 18.123], [9.63, 6.057, 19.798], [9.616, 7.951, 21.282], [9.616, 7.896, 18.06], [8.016, 8.874, 19.736], [8.051, 10.735, 21.278], [8.041, 10.802, 18.056], [0.011, -0.018, 15.627], [2.588, 0.643, 15.633], [0.698, 2.577, 15.688], [-1.135, 4.575, 15.692], [-2.979, 6.496, 15.63], [5.236, 1.301, 15.648], [3.332, 3.198, 15.685], [1.497, 5.17, 15.727], [-0.356, 7.159, 15.685], [7.828, 1.943, 15.65], [5.978, 3.876, 15.649], [4.14, 5.788, 15.678], [2.288, 7.748, 15.684], [3.735, 7.331, 13.503], [-3.361, 7.978, 13.503], [-0.374, 1.509, 13.503], [7.469, 3.45, 13.503], [5.602, 5.39, 13.503], [4.108, 0.216, 13.503], [2.241, 2.156, 13.503], [0.374, 4.097, 13.503], [-1.494, 6.037, 13.503], [6.722, 0.862, 13.503], [4.855, 2.803, 13.503], [2.988, 4.744, 13.503], [1.12, 6.684, 13.503], [2.614, 6.253, 11.324], [5.228, 6.9, 11.324], [8.216, 0.431, 11.324], [6.349, 2.372, 11.324], [4.482, 4.312, 11.324], [-1.867, 7.547, 11.324], [1.12, 1.078, 11.324], [-0.747, 3.019, 11.324], [-2.614, 4.959, 11.324], [0.747, 8.194, 11.324], [3.735, 1.725, 11.324], [1.867, 3.666, 11.324], [0.0, 5.606, 11.324], [1.494, 5.175, 9.152], [4.108, 5.822, 9.152], [2.241, 7.762, 9.152], [5.228, 1.294, 9.152], [3.361, 3.234, 9.152], [-2.988, 6.468, 9.152], [4.855, 8.409, 9.152], [7.843, 1.941, 9.152], [5.975, 3.881, 9.152], [-0.374, 7.115, 9.152], [2.614, 0.647, 9.152], [0.747, 2.587, 9.152], [-1.12, 4.528, 9.152], [0.374, 4.097, 7.013], [2.988, 4.744, 7.013], [1.12, 6.684, 7.013], [4.108, 0.216, 7.013], [2.241, 2.156, 7.013], [5.602, 5.39, 7.013], [3.735, 7.331, 7.013], [6.722, 0.862, 7.013], [4.855, 2.803, 7.013], [-1.494, 6.037, 7.013], [-3.361, 7.978, 7.013], [-0.374, 1.509, 7.013], [7.469, 3.45, 7.013]]}}], "notes_on_the_results": {"notes": ["the sheet is polar, so its ionisation energy and affinity are those of the side that faces the contact; on the free sheet's far side the vacuum level differs from that side's by +0.74 eV, in r²SCAN", "the sheet is chemically bound, by over 1 J/m², so mixed states may lie in its gap, and the barriers only say where the free sheet's edges would lie"]}, "run_times": ["starting structure from the learned potential PET-MAD, 2 runs (79 to 92 atoms): 35 to 59 s each on 16 vCPUs (AMD EPYC).", "r²SCAN+rVV10 relaxation in our DFT code, 2 runs (79 to 92 atoms): 338 to 668 s each on 16 vCPUs (AMD EPYC).", "r²SCAN+rVV10 single point in our DFT code, 2 runs (79 to 92 atoms): 166 to 279 s each on 60 vCPUs (AMD EPYC).", "r²SCAN+rVV10 single points on the whole and its two parts in our DFT code, 2 runs (79 to 92 atoms): 154 to 159 s each on 16 vCPUs (AMD EPYC)."]}